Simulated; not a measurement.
{"formula": "BaAuIn2Si", "space_group": "I4mm", "property": "optical response and colour of a metal", "method": {"name": "r²SCAN", "program": "dft", "known_error": "In our tests on 21 metals, its reflectance near 633 nm missed the measured one by 4 percentage points in the median, but by 19 to 28 in copper, TiN and AuAl₂, and in an earlier test by 38 in VN."}, "notes": ["The spectrum is that of independent particles, without local fields or spin–orbit coupling. The free electrons' damping isn't calculated, but taken as 0.1 eV. The transitions between bands are smeared by 0.1 eV, and their lifetimes, which would smooth peaks and dips, are left out.", "A reflectance is a flat surface's at normal incidence, and the colour is that of its mirror reflection in daylight. They and ε are means over polarisations. The film is free-standing and has that mean ε, and the sunlight is AM1.5G. The sphere is far smaller than the wavelength, and a value for a range is a mean over photon energy.", "r²SCAN puts the filled d bands of Au too high, so any transitions from them begin too low, in a true metal by some tenths of an eV.", "The lowest plasmon is taken as the first energy at which ε₁ rises through zero with an ε₂ under 2, or under 5 if that zero is sharp. The strongest peak of energy loss can lie far higher. Over 8 eV ε₁ often grazes zero, so the plasmon can be many eV wide, and another zero could have counted. Its energy hasn't been tested against measurement."], "values": {"unscreened_plasma_energy_of_free_electrons_eV": 4.38, "least_unscreened_plasma_energy_over_polarisations_eV": 2.77, "polarisation_of_plasmon_and_onset": "across c", "lowest_plasmon_eV": 11.34, "interband_onset_eV": null, "reflectance_percent": {"450 nm": 57, "550 nm": 59, "633 nm": 55, "650 nm": 54}, "permittivity_at_633_nm": {"ε1": 6.3, "ε2": 27}, "interband_ε2": {"0.5 eV": 47, "0.75 eV": 16, "1 eV": 8.7, "1.25 eV": 14, "1.5 eV": 20, "2 eV": 27, "3 eV": 16, "5 eV": 5.1}, "colour_CIELAB": {"L*": 80, "a*": 0, "b*": 1, "C*": 1}, "sunlight_absorbed_by_an_opaque_piece_percent": 43, "daylight_through_a_10_nm_film_percent": 18, "width_of_hyperbolic_range_eV": 0.09, "absorption_of_a_small_sphere_in_water_um2_per_um3": {"400 to 700 nm": 13, "700 to 1350 nm": 6.2}, "mean_interband_ε2_from_800_to_2500_nm": 17}, "structure": {"cell": {"a": 4.675, "c": 11.548}, "sites": [["Ba", "2a", 0, 0, 0], ["Au", "2a", 0, 0, 0.3857], ["In", "4b", 0, 0.5, 0.2462], ["Si", "2a", 0, 0, 0.599]], "relaxed_in": "r²SCAN", "starting_structure": "a guess, made by putting other elements into another crystal's structure, and relaxing or resizing it with learned potentials"}, "ground_state": {"method": "r²SCAN", "program": "dft", "energy_above_hull_meV_per_atom": 20, "magnetic_order": "none"}, "notes_on_the_results": {"notes": ["The free electrons' plasma energy is 4.38 eV (5.0 across c and 2.8 along c). The plasmon is given for light polarised across c, where the crystal conducts best. That polarisation's ε₁ first rises through zero at 1.20 eV, but with an ε₂ of 12 that is too damped to count as a plasmon. The lowest zero that is sharp, or has little loss, is the plasmon at 11.34 eV.", "Up to 8 eV, the mean ε₂ of the transitions between bands has a local peak of 28 at 2.0 eV. For light polarised across c, the ε₂ of the transitions between bands is already over 1 at 0.3 eV, the lowest energy that is looked at, so no onset is given. A clear window, in which it stays under 1 just above the plasmon, is looked for only where the plasmon lies under 5 eV.", "At 633 nm, depending on the polarisation, it reflects 53% across c and 59% along c, a contrast of 5 points by the unrounded values.", "Between 0.5 and 5 eV, a small sphere of it in water absorbs with its most prominent peak at 1.13 eV, where its cross-section for each volume is 8.7 μm² per μm³ and ε is −4.0 + 10i for the polarisation that absorbs most. By 5 eV that cross-section has risen further, to 102. The sphere's plasmon needs ε₁ near −3.5 and a small ε₂.", "From 0.96 eV to 1.05 eV the crystal is hyperbolic: ε₁ is negative for one polarisation and positive for another, and in both larger in size than ε₂. The loss matters least at 1.01 eV, where ε is −13 + 9.9i across c and 15 + 12i along c. Its lower end is set by the positive ε₁, and just beyond it ε is 12 + 12i along c. Its upper end is set by the negative ε₁, and just beyond it ε is −9.0 + 9.7i across c."]}, "run_times": {"this_property": ["r²SCAN single point with independent-particle optics (5 atoms, 512 k-points, 71 bands, k·p interpolation between the k-points): 68 s on 4 vCPUs (AMD EPYC)."]}}